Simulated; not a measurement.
{"material": "amorphous SiO₂/largely crystalline HfO₂ with an oxide layer of 75% Ti and 25% Ta", "family": "dipole layers between amorphous silica and largely crystalline hafnia", "design": {"dopant": "Ti", "codopant": "Ta", "share": 25}, "added_cations_1e14_per_cm2": {"Ta": 1.81, "Ti": 5.44}, "method": "Learned potentials made this structure. NEP89 quenched the two films, and PET-MAD relaxed them, and then, with every mass set to 25 u, melted the middle of the stack at 5000 K, held it at 3200 K for 4.5 ps, cooled it to 1400 K in 9 ps and then to 100 K, and relaxed it. r²SCAN at 500 eV (PAW, Γ point, dipole correction) then relaxed it for up to 12 steps, towards 0.12 eV/Å. Atoms tagged 0 stayed where the potentials put them, and those tagged 2 moved as one body. The undoped stacks' and crystalline oxides' values were calculated beforehand in the DFT code, with the same PAW files. A threshold shift is the vacuum step of a blank, which is the same stack with a layer of HfO₂, less this stack's.", "check_against_measurements": "This method missed its check: for six elements, differences between mean shifts were 0.32 V off, where 0.25 was allowed and predicting no change gives 0.44. That supports a large change's direction, and not its size. The other quantities are unchecked. Measured with Ti alone, in other stacks: about +0.25 V for 1 nm of its oxide (Maeng et al., Applied Physics Letters 96, 082905, 2010).", "limits": "There is no silicon channel, gate metal or fixed charge, and the layer was put at the interface by hand. The potentials have no explicit long-range electrostatics. PET-MAD's energies favour large dipoles more than r²SCAN's do, so it probably exaggerates differences between layers. The slab's free faces can set its gap. The melt's height is fixed by an assumed volume for each oxide, which the added thickness mostly repeats.", "note": "This is one small glass. Its step scatters from glass to glass by 0.6 to 1.2 V, depending on the layer, so only the mean of many is a prediction. A state's shares are as the DFT code divides it among the atoms, and another division would give other shares.", "zero_of_the_shifts": "The blank only adds HfO₂ to HfO₂, which should shift nothing, yet its vacuum step lies 0.26 ± 0.05 V from that of the stack with no layer, for an unknown cause. So the zero of these shifts is unsure by about that much, and those from the blank were mostly more negative than the measured ones.", "threshold_shift_of_all_cells_V": {"mean": -0.002, "standard_error": 0.066, "cells": 128, "mean_from_the_stack_with_no_layer": 0.263}, "r2SCAN": {"vacuum_step_hafnia_less_silica_eV": -1.472, "slab_gap_eV": 3.244, "highest_filled_state_shares": {"Si": 0.01, "O": 0.94, "Hf": 0.04, "Ti": 0.0, "Ta": 0.0}, "lowest_empty_state_shares": {"Si": 0.0, "O": 0.17, "Hf": 0.01, "Ti": 0.81, "Ta": 0.0}, "threshold_shift_V": -0.445, "largest_force_left_eV_per_angstrom": 0.111, "dopants": {"Ta": {"effective_coordination_number": 4.54, "oxygen_bond_angstrom": 1.912, "share_of_its_oxygens_on_Si": 0.3, "share_of_its_oxygens_on_Hf": 0.7}, "Ti": {"effective_coordination_number": 4.23, "oxygen_bond_angstrom": 1.848, "share_of_its_oxygens_on_Si": 0.3, "share_of_its_oxygens_on_Hf": 0.4}}, "Si_O_Si_bridges": 43, "oxygens_on_one_Si": 10, "O_O_bonds": 0}, "structure_from_the_learned_potentials": {"cell_angstrom": [10.5, 10.5, 29.0], "elements": "Si Si O O Si O Si O O O O O Si O O O Si O O O O Si O O Si O O O O O Si O O O O O O Si O O Si O O O Si O O O O O O Si O Si O O O Si O Si Si O Si Si Si Si Si O Si O Si O O O O Hf O Hf O O Hf O O Hf Hf Hf O Hf Hf O Hf O O O O O O O O Hf Hf O O O Hf Hf O Hf O O O O O Hf O O Hf Hf O O O Hf O O O O O Hf O O O Hf Hf O O O O Hf Hf Hf O O O O O O O O O Ti O Ta Ti O O O O O O O O O Ti Ti O O Ta Ti Ti", "tags": "1110110010101001010011110011100110001110111001110010000001111010000001102221222211111211211112222121222122122211211222111121112111222122112121211111111111111111111111111", "positions_angstrom": [[10.435, 7.516, 11.374], [0.015, 2.49, 11.744], [9.826, 7.506, 9.887], [8.092, 8.083, 7.693], [0.097, 2.408, 8.931], [1.642, 5.51, 16.312], [3.524, 4.917, 7.718], [3.116, 3.634, 6.774], [1.425, 6.853, 11.466], [4.098, 6.416, 5.227], [1.986, 3.301, 15.094], [0.769, 2.7, 5.798], [0.559, 9.659, 13.367], [2.774, 8.664, 6.197], [2.64, 6.227, 7.36], [7.676, 1.797, 9.623], [5.498, 5.743, 5.859], [0.007, 3.286, 10.309], [1.29, 6.825, 5.271], [4.812, 10.078, 5.791], [3.798, 5.662, 11.64], [4.568, 5.374, 10.273], [9.49, 6.642, 12.373], [3.334, 0.281, 10.68], [6.309, 0.128, 5.985], [5.06, 5.32, 7.365], [5.61, 3.681, 13.738], [2.133, 5.479, 13.655], [3.542, 4.564, 9.299], [6.863, 2.955, 7.428], [2.055, 2.389, 6.754], [5.126, 1.594, 9.208], [3.343, 7.777, 13.102], [10.346, 6.828, 7.612], [1.585, 2.335, 8.312], [8.13, 5.674, 8.706], [8.165, 9.85, 10.384], [6.888, 8.944, 10.801], [5.566, 9.573, 10.085], [6.619, 6.899, 5.803], [8.78, 0.812, 10.277], [10.075, 0.899, 9.283], [7.282, 5.704, 13.89], [3.594, 10.123, 8.226], [2.75, 7.057, 5.966], [6.13, 4.77, 10.446], [5.183, 6.657, 9.442], [7.306, 7.436, 10.354], [6.418, 1.572, 5.226], [9.166, 7.465, 5.371], [9.271, 1.444, 11.69], [3.431, 10.082, 6.619], [10.021, 4.987, 5.86], [7.791, 7.989, 6.086], [2.642, 0.963, 6.256], [6.151, 4.342, 5.252], [6.517, 0.387, 7.57], [2.651, 6.476, 12.466], [10.49, 9.046, 11.964], [4.445, 0.128, 9.523], [2.706, 0.846, 12.031], [9.66, 3.036, 7.781], [6.758, 6.084, 9.643], [9.029, 7.041, 8.532], [10.364, 6.546, 6.001], [6.956, 3.012, 5.795], [6.589, 1.735, 8.455], [8.534, 3.008, 5.398], [9.867, 3.431, 6.206], [10.434, 3.362, 13.096], [2.544, 4.866, 15.094], [7.341, 9.453, 5.532], [5.967, 7.363, 23.768], [8.36, 9.112, 21.761], [3.16, 0.362, 23.716], [9.764, 9.516, 15.87], [5.638, 2.113, 21.957], [9.777, 0.359, 22.246], [5.967, 0.363, 23.768], [3.11, 9.113, 21.759], [8.27, 5.829, 19.606], [3.612, 2.871, 17.545], [8.257, 1.984, 18.044], [7.395, 1.846, 19.839], [10.23, 2.31, 18.838], [7.111, 9.112, 23.346], [9.674, 7.388, 20.112], [7.344, 1.812, 16.229], [4.525, 7.362, 22.242], [0.693, 0.146, 17.006], [5.355, 3.933, 18.123], [1.392, 5.166, 19.113], [8.615, 2.765, 15.072], [5.638, 5.612, 21.956], [3.109, 2.114, 21.759], [0.718, 0.359, 23.772], [3.109, 5.616, 21.759], [0.227, 2.789, 16.808], [8.408, 3.863, 23.72], [3.162, 5.842, 19.672], [1.863, 5.61, 23.346], [5.967, 3.864, 23.77], [0.388, 9.111, 21.958], [6.712, 0.85, 13.271], [7.112, 5.612, 23.347], [1.863, 2.11, 23.346], [9.482, 3.704, 20.03], [7.112, 2.111, 23.347], [0.717, 3.86, 23.774], [3.158, 3.862, 23.715], [2.785, 0.036, 15.566], [4.434, 5.744, 18.065], [8.359, 2.113, 21.762], [2.141, 1.703, 16.7], [3.039, 0.341, 18.099], [3.159, 7.363, 23.718], [9.775, 7.36, 22.247], [4.526, 3.863, 22.242], [9.536, 0.642, 19.974], [1.62, 2.137, 19.054], [5.15, 9.421, 14.474], [3.566, 1.826, 19.455], [0.387, 5.61, 21.96], [2.268, 7.445, 18.503], [4.426, 7.385, 20.209], [7.028, 10.378, 19.726], [0.387, 2.111, 21.962], [2.252, 9.204, 17.238], [4.118, 3.929, 20.009], [4.46, 0.168, 20.205], [0.719, 7.36, 23.771], [1.864, 9.109, 23.346], [9.775, 3.86, 22.247], [7.157, 7.638, 19.474], [8.408, 7.363, 23.721], [8.409, 0.361, 23.719], [6.09, 6.712, 15.96], [8.72, 9.133, 19.515], [4.527, 0.364, 22.244], [5.472, 8.964, 19.541], [5.638, 9.113, 21.956], [3.79, 1.564, 12.947], [8.359, 5.614, 21.762], [4.773, 8.616, 17.742], [9.804, 5.307, 15.043], [8.806, 9.292, 17.647], [3.164, 7.951, 15.819], [5.478, 1.616, 15.586], [1.437, 1.748, 11.728], [8.801, 6.595, 14.021], [4.087, 5.247, 15.426], [0.726, 6.323, 17.736], [6.898, 9.679, 14.029], [9.422, 5.778, 17.972], [0.442, 8.07, 16.987], [6.92, 4.337, 19.355], [10.232, 0.282, 14.168], [6.505, 3.93, 16.439], [0.756, 8.555, 14.526], [2.134, 10.117, 12.973], [5.662, 2.045, 18.852], [7.872, 0.044, 15.566], [5.991, 4.97, 14.969], [5.344, 1.901, 13.814], [8.444, 8.287, 14.623], [6.831, 8.85, 12.406], [10.276, 3.538, 14.984], [3.368, 9.123, 14.373], [4.595, 7.064, 16.72]]}, "structure_after_r2SCAN": {"cell_angstrom": [10.5, 10.5, 29.0], "elements": "Si Si O O Si O Si O O O O O Si O O O Si O O O O Si O O Si O O O O O Si O O O O O O Si O O Si O O O Si O O O O O O Si O Si O O O Si O Si Si O Si Si Si Si Si O Si O Si O O O O Hf O Hf O O Hf O O Hf Hf Hf O Hf Hf O Hf O O O O O O O O Hf Hf O O O Hf Hf O Hf O O O O O Hf O O Hf Hf O O O Hf O O O O O Hf O O O Hf Hf O O O O Hf Hf Hf O O O O O O O O O Ti O Ta Ti O O O O O O O O O Ti Ti O O Ta Ti Ti", "tags": "1110110010101001010011110011100110001110111001110010000001111010000001102221222211111211211112222121222122122211211222111121112111222122112121211111111111111111111111111", "positions_angstrom": [[10.414, 7.552, 11.365], [-0.007, 2.51, 11.725], [9.818, 7.523, 9.877], [8.092, 8.083, 7.693], [0.096, 2.405, 8.925], [1.574, 5.503, 16.264], [3.524, 4.917, 7.718], [3.116, 3.634, 6.774], [1.418, 6.923, 11.456], [4.098, 6.416, 5.227], [1.916, 3.308, 15.043], [0.769, 2.7, 5.798], [0.511, 9.677, 13.342], [2.774, 8.664, 6.197], [2.64, 6.227, 7.36], [7.669, 1.796, 9.626], [5.498, 5.743, 5.859], [0.002, 3.298, 10.292], [1.29, 6.825, 5.271], [4.812, 10.078, 5.791], [3.783, 5.7, 11.619], [4.569, 5.396, 10.261], [9.474, 6.668, 12.357], [3.325, 0.284, 10.676], [6.309, 0.128, 5.985], [5.06, 5.32, 7.365], [5.582, 3.704, 13.692], [2.093, 5.505, 13.617], [3.545, 4.572, 9.298], [6.863, 2.955, 7.428], [2.055, 2.389, 6.754], [5.125, 1.596, 9.208], [3.35, 7.788, 13.102], [10.346, 6.828, 7.612], [1.585, 2.335, 8.312], [8.13, 5.674, 8.706], [8.151, 9.853, 10.391], [6.871, 8.948, 10.792], [5.555, 9.572, 10.068], [6.619, 6.899, 5.803], [8.771, 0.812, 10.278], [10.068, 0.899, 9.285], [7.236, 5.745, 13.859], [3.594, 10.123, 8.226], [2.75, 7.057, 5.966], [6.122, 4.786, 10.456], [5.192, 6.67, 9.421], [7.304, 7.438, 10.363], [6.418, 1.572, 5.226], [9.166, 7.465, 5.371], [9.256, 1.46, 11.684], [3.431, 10.082, 6.619], [10.021, 4.987, 5.86], [7.791, 7.989, 6.086], [2.642, 0.963, 6.256], [6.151, 4.342, 5.252], [6.517, 0.387, 7.57], [2.635, 6.506, 12.445], [10.435, 9.09, 11.932], [4.438, 0.134, 9.518], [2.666, 0.835, 12.016], [9.66, 3.036, 7.781], [6.763, 6.087, 9.649], [9.029, 7.041, 8.532], [10.364, 6.546, 6.001], [6.956, 3.012, 5.795], [6.589, 1.735, 8.455], [8.534, 3.008, 5.398], [9.867, 3.431, 6.206], [10.398, 3.422, 13.047], [2.482, 4.867, 15.05], [7.341, 9.453, 5.532], [5.797, 7.329, 23.715], [8.19, 9.078, 21.708], [2.99, 0.328, 23.662], [9.696, 9.523, 15.837], [5.468, 2.079, 21.904], [9.606, 0.325, 22.193], [5.797, 0.329, 23.715], [2.94, 9.08, 21.706], [8.12, 5.821, 19.54], [3.508, 2.863, 17.482], [8.149, 1.968, 17.973], [7.263, 1.862, 19.772], [10.108, 2.26, 18.779], [6.941, 9.078, 23.292], [9.52, 7.362, 20.063], [7.296, 1.865, 16.143], [4.355, 7.329, 22.188], [0.598, 0.141, 16.99], [5.217, 3.915, 18.052], [1.249, 5.152, 19.057], [8.526, 2.835, 14.969], [5.468, 5.578, 21.903], [2.939, 2.08, 21.706], [0.548, 0.326, 23.718], [2.939, 5.582, 21.706], [0.113, 2.774, 16.739], [8.238, 3.83, 23.667], [3.023, 5.813, 19.62], [1.693, 5.576, 23.293], [5.797, 3.83, 23.717], [0.218, 9.077, 21.905], [6.693, 0.872, 13.232], [6.942, 5.578, 23.293], [1.693, 2.076, 23.293], [9.33, 3.634, 19.975], [6.942, 2.078, 23.294], [0.547, 3.827, 23.721], [2.988, 3.829, 23.661], [2.688, 0.016, 15.532], [4.317, 5.731, 18.028], [8.189, 2.08, 21.709], [2.035, 1.705, 16.655], [2.949, 0.34, 18.042], [2.989, 7.329, 23.664], [9.605, 7.326, 22.193], [4.356, 3.83, 22.189], [9.416, 0.598, 19.926], [1.509, 2.13, 18.937], [5.128, 9.451, 14.494], [3.442, 1.805, 19.406], [0.217, 5.577, 21.906], [2.13, 7.418, 18.465], [4.285, 7.357, 20.161], [6.891, 10.376, 19.654], [0.217, 2.077, 21.908], [2.165, 9.194, 17.207], [3.972, 3.915, 19.955], [4.314, 0.141, 20.157], [0.549, 7.326, 23.718], [1.694, 9.075, 23.292], [9.605, 3.826, 22.194], [7.014, 7.62, 19.405], [8.238, 7.329, 23.668], [8.238, 0.327, 23.666], [5.996, 6.731, 15.942], [8.571, 9.12, 19.46], [4.357, 0.33, 22.19], [5.334, 8.949, 19.517], [5.468, 9.08, 21.902], [3.742, 1.539, 12.952], [8.189, 5.581, 21.708], [4.6, 8.616, 17.728], [9.741, 5.35, 15.031], [8.706, 9.254, 17.596], [3.081, 7.95, 15.773], [5.424, 1.635, 15.525], [1.408, 1.751, 11.727], [8.754, 6.631, 13.995], [4.028, 5.216, 15.39], [0.601, 6.303, 17.672], [6.866, 9.701, 14.007], [9.288, 5.767, 17.918], [0.352, 8.06, 16.932], [6.792, 4.303, 19.295], [10.215, 0.316, 14.152], [6.424, 3.945, 16.396], [0.658, 8.54, 14.476], [2.095, 10.094, 12.942], [5.52, 2.044, 18.831], [7.847, 0.09, 15.523], [5.941, 4.991, 14.922], [5.318, 1.921, 13.757], [8.366, 8.314, 14.601], [6.769, 8.858, 12.395], [10.208, 3.573, 14.928], [3.348, 9.144, 14.356], [4.493, 7.062, 16.696]]}, "run_times": ["melt and quench of 2 cells with the learned potential PET-MAD, 64 runs (169 atoms): 2,321 to 8,262 s each on 4 vCPUs (AMD EPYC, Intel Xeon).", "r²SCAN relaxation, 128 runs (169 atoms): 108 to 1,834 s each on 16 vCPUs (AMD EPYC, Intel Xeon).", "HSE06 single point, 4 runs (169 atoms): 456 to 996 s each on 16 vCPUs (AMD EPYC, Intel Xeon)."]}